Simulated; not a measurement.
{"material": "amorphous SiO₂/largely crystalline HfO₂ with an oxide layer of 75% Ca and 25% W", "family": "dipole layers between amorphous silica and largely crystalline hafnia", "design": {"dopant": "W", "codopant": "Ca", "share": 75}, "added_cations_1e14_per_cm2": {"Ca": 5.44, "W": 1.81}, "method": "Learned potentials made this structure. NEP89 quenched the two films, and PET-MAD relaxed them, and then, with every mass set to 25 u, melted the middle of the stack at 5000 K, held it at 3200 K for 4.5 ps, cooled it to 1400 K in 9 ps and then to 100 K, and relaxed it. r²SCAN at 500 eV (PAW, Γ point, dipole correction) then relaxed it for up to 12 steps, towards 0.12 eV/Å. Atoms tagged 0 stayed where the potentials put them, and those tagged 2 moved as one body. The undoped stacks' and crystalline oxides' values were calculated beforehand in the DFT code, with the same PAW files. A threshold shift is the vacuum step of a blank, which is the same stack with a layer of HfO₂, less this stack's.", "check_against_measurements": "This method missed its check: for six elements, differences between mean shifts were 0.32 V off, where 0.25 was allowed and predicting no change gives 0.44. That supports a large change's direction, and not its size. The other quantities are unchecked. No measured shift was compared for Ca. No measured shift was compared for W.", "limits": "There is no silicon channel, gate metal or fixed charge, and the layer was put at the interface by hand. The potentials have no explicit long-range electrostatics. PET-MAD's energies favour large dipoles more than r²SCAN's do, so it probably exaggerates differences between layers. The slab's free faces can set its gap. The melt's height is fixed by an assumed volume for each oxide, which the added thickness mostly repeats.", "note": "This is one small glass. Its step scatters from glass to glass by 0.6 to 1.2 V, depending on the layer, so only the mean of many is a prediction. A state's shares are as the DFT code divides it among the atoms, and another division would give other shares.", "zero_of_the_shifts": "The blank only adds HfO₂ to HfO₂, which should shift nothing, yet its vacuum step lies 0.26 ± 0.05 V from that of the stack with no layer, for an unknown cause. So the zero of these shifts is unsure by about that much, and those from the blank were mostly more negative than the measured ones.", "threshold_shift_of_all_cells_V": {"mean": -0.67, "standard_error": 0.084, "cells": 128, "mean_from_the_stack_with_no_layer": -0.406}, "r2SCAN": {"vacuum_step_hafnia_less_silica_eV": -1.003, "slab_gap_eV": 3.598, "highest_filled_state_shares": {"O": 0.95, "Si": 0.01, "Hf": 0.04, "Ca": 0.01, "W": 0.0}, "lowest_empty_state_shares": {"O": 0.38, "Si": 0.0, "Hf": 0.04, "Ca": 0.03, "W": 0.54}, "threshold_shift_V": 0.255, "largest_force_left_eV_per_angstrom": 0.097, "dopants": {"Ca": {"effective_coordination_number": 5.2, "oxygen_bond_angstrom": 2.412, "share_of_its_oxygens_on_Si": 0.44, "share_of_its_oxygens_on_Hf": 0.56}, "W": {"effective_coordination_number": 4.47, "oxygen_bond_angstrom": 1.829, "share_of_its_oxygens_on_Si": 0.2, "share_of_its_oxygens_on_Hf": 0.4}}, "Si_O_Si_bridges": 41, "oxygens_on_one_Si": 14, "O_O_bonds": 0}, "structure_from_the_learned_potentials": {"cell_angstrom": [10.5, 10.5, 29.0], "elements": "O Si Si O Si Si O O O O O O O O Si Si O Si O O Si O Si O O O O O O O O O Si Si Si Si O Si O O O O O O O O O Si Si Si O O Si O Si Si Si O O Si O Si O O O O O O O O Si O O O O Hf O Hf Hf O O Hf O O Hf O O O O O O O O O Hf O O O O Hf Hf O Hf Hf Hf O O Hf O Hf O O Hf Hf Hf O Hf O Hf Hf O Hf O O O O O O O O O O O O Hf O O Hf O O Hf Hf O O O O Ca W Ca Ca O O Ca O O O O O O O Ca O Ca W", "tags": "00111101010010011110101010000111100000111001111110000100010111100000100121211221211121122222111212121221122221222221121211111112212111122221121211111111111111111111", "positions_angstrom": [[3.792, 8.636, 7.615], [7.759, 6.128, 5.882], [8.764, 1.167, 8.913], [9.449, 9.753, 12.308], [10.176, 8.921, 8.677], [10.362, 10.434, 11.204], [2.529, 9.743, 5.686], [4.069, 5.016, 9.786], [0.84, 8.974, 7.489], [9.61, 7.405, 8.908], [9.82, 1.981, 8.017], [0.315, 0.647, 5.997], [0.368, 9.301, 10.121], [5.934, 2.507, 5.591], [5.158, 8.145, 8.356], [4.776, 0.477, 13.39], [8.089, 3.382, 11.984], [3.203, 1.048, 9.059], [10.343, 3.342, 14.672], [5.305, 6.587, 7.974], [8.094, 4.051, 16.998], [7.894, 6.068, 7.493], [5.116, 4.27, 10.808], [7.062, 10.428, 5.546], [5.302, 2.726, 10.263], [6.581, 5.103, 5.434], [7.075, 1.338, 7.744], [5.059, 8.904, 5.308], [7.426, 7.683, 5.473], [5.286, 8.403, 9.943], [5.259, 9.878, 12.209], [6.302, 0.381, 10.099], [7.912, 3.923, 10.5], [0.003, 4.905, 6.021], [1.467, 10.311, 6.77], [2.9, 5.617, 5.815], [6.392, 8.9, 7.613], [5.436, 4.038, 5.899], [9.384, 1.026, 10.448], [4.873, 4.437, 12.342], [7.678, 2.49, 9.539], [0.161, 3.307, 5.867], [8.515, 2.015, 5.695], [6.603, 4.875, 10.379], [1.395, 7.67, 16.65], [1.139, 0.677, 11.837], [2.586, 2.082, 10.163], [3.591, 3.442, 16.256], [6.012, 1.744, 9.153], [7.073, 1.446, 6.125], [10.377, 5.223, 7.62], [4.625, 1.343, 8.323], [3.629, 8.592, 5.979], [9.012, 4.89, 9.758], [6.535, 8.962, 5.974], [9.963, 1.967, 6.397], [4.356, 5.309, 8.238], [7.838, 5.393, 18.022], [9.2, 5.596, 5.3], [2.328, 1.778, 11.758], [3.612, 10.297, 10.053], [5.08, 9.868, 10.613], [9.006, 10.062, 8.426], [1.372, 5.433, 5.347], [4.016, 4.548, 5.228], [2.956, 5.472, 7.44], [5.168, 4.098, 7.514], [2.117, 0.875, 7.844], [2.494, 2.973, 15.177], [3.246, 7.139, 5.407], [9.157, 5.873, 8.472], [6.046, 1.4, 13.771], [4.237, 7.431, 23.772], [9.581, 3.742, 17.633], [0.74, 10.246, 23.727], [3.598, 9.43, 16.41], [0.871, 9.191, 20.189], [0.739, 3.626, 22.237], [4.24, 8.877, 22.25], [2.595, 9.358, 18.212], [5.991, 5.041, 21.756], [2.516, 4.521, 19.536], [5.315, 9.947, 17.388], [1.074, 1.234, 18.929], [4.238, 3.625, 22.24], [4.192, 9.1, 20.222], [1.713, 10.302, 15.901], [5.991, 10.29, 21.766], [0.738, 4.991, 23.712], [7.737, 10.245, 23.727], [7.741, 4.992, 23.712], [2.489, 5.039, 21.756], [7.546, 3.819, 20.064], [7.687, 9.106, 19.825], [2.524, 0.171, 19.705], [7.736, 2.187, 23.768], [4.32, 3.833, 20.103], [7.736, 7.432, 23.771], [6.912, 1.128, 19.157], [5.988, 6.287, 23.342], [6.28, 5.519, 19.758], [4.237, 2.185, 23.77], [0.739, 8.879, 22.253], [6.002, 6.153, 16.678], [5.777, 9.97, 19.387], [2.49, 2.511, 21.955], [9.489, 7.764, 21.961], [7.739, 8.878, 22.251], [9.488, 10.291, 21.771], [5.615, 2.571, 18.641], [5.988, 7.764, 21.96], [2.488, 10.292, 21.768], [9.488, 6.286, 23.342], [9.487, 1.044, 23.352], [2.488, 6.287, 23.342], [4.318, 4.879, 15.868], [2.686, 6.121, 16.608], [0.739, 2.187, 23.767], [8.267, 7.614, 18.585], [5.988, 1.04, 23.349], [7.223, 9.487, 14.328], [9.345, 4.809, 19.555], [9.373, 0.511, 16.207], [4.301, 1.141, 19.412], [6.115, 7.201, 18.559], [2.493, 6.343, 18.777], [5.476, 4.677, 18.108], [9.488, 2.512, 21.957], [4.243, 10.243, 23.724], [4.176, 7.438, 16.47], [4.24, 4.991, 23.713], [9.622, 8.119, 14.725], [7.686, 7.628, 16.541], [0.689, 3.962, 20.066], [1.128, 7.939, 18.691], [9.49, 5.039, 21.755], [5.987, 2.512, 21.956], [7.738, 3.626, 22.238], [2.489, 7.765, 21.96], [9.871, 8.917, 17.969], [10.462, 9.419, 16.061], [2.489, 1.042, 23.35], [10.141, 6.54, 18.913], [0.739, 7.432, 23.771], [7.174, 2.741, 17.185], [0.346, 5.364, 12.826], [6.771, 4.807, 13.419], [7.703, 7.836, 14.592], [7.692, 0.999, 12.275], [9.418, 0.337, 19.469], [2.572, 4.06, 17.52], [1.812, 3.141, 12.461], [6.826, 0.762, 15.95], [4.53, 2.309, 16.899], [7.997, 6.411, 20.226], [4.3, 10.157, 14.693], [7.504, 4.806, 15.674], [6.137, 6.828, 14.726], [1.789, 5.512, 14.967], [8.021, 6.94, 13.036], [10.062, 7.513, 12.493], [3.579, 1.26, 12.614], [0.638, 2.072, 16.66], [1.141, 4.175, 13.865]]}, "structure_after_r2SCAN": {"cell_angstrom": [10.5, 10.5, 29.0], "elements": "O Si Si O Si Si O O O O O O O O Si Si O Si O O Si O Si O O O O O O O O O Si Si Si Si O Si O O O O O O O O O Si Si Si O O Si O Si Si Si O O Si O Si O O O O O O O O Si O O O O Hf O Hf Hf O O Hf O O Hf O O O O O O O O O Hf O O O O Hf Hf O Hf Hf Hf O O Hf O Hf O O Hf Hf Hf O Hf O Hf Hf O Hf O O O O O O O O O O O O Hf O O Hf O O Hf Hf O O O O Ca W Ca Ca O O Ca O O O O O O O Ca O Ca W", "tags": "00111101010010011110101010000111100000111001111110000100010111100000100121211221211121122222111212121221122221222221121211111112212111122221121211111111111111111111", "positions_angstrom": [[3.792, 8.636, 7.615], [7.759, 6.128, 5.882], [8.739, 1.166, 8.894], [9.506, 9.842, 12.376], [10.162, 8.925, 8.665], [10.357, 10.472, 11.19], [2.529, 9.743, 5.686], [4.045, 5.023, 9.772], [0.84, 8.974, 7.489], [9.599, 7.41, 8.897], [9.82, 1.981, 8.017], [0.315, 0.647, 5.997], [0.308, 9.3, 10.127], [5.934, 2.507, 5.591], [5.158, 8.145, 8.356], [4.642, 0.632, 13.274], [8.083, 3.368, 11.973], [3.191, 1.088, 9.038], [9.987, 3.37, 14.42], [5.305, 6.587, 7.974], [7.695, 4.24, 16.765], [7.894, 6.068, 7.493], [5.05, 4.244, 10.798], [7.062, 10.428, 5.546], [5.272, 2.724, 10.244], [6.581, 5.103, 5.434], [7.075, 1.338, 7.744], [5.059, 8.904, 5.308], [7.426, 7.683, 5.473], [5.243, 8.421, 9.941], [5.074, 9.942, 12.18], [6.266, 0.372, 10.094], [7.886, 3.913, 10.499], [0.003, 4.905, 6.021], [1.467, 10.311, 6.77], [2.9, 5.617, 5.815], [6.392, 8.9, 7.613], [5.436, 4.038, 5.899], [9.332, 1.017, 10.433], [4.722, 4.4, 12.309], [7.646, 2.507, 9.519], [0.161, 3.307, 5.867], [8.515, 2.015, 5.695], [6.561, 4.861, 10.458], [0.997, 7.853, 16.378], [1.153, 0.733, 11.73], [2.556, 2.186, 10.058], [3.198, 3.618, 16.04], [6.003, 1.74, 9.162], [7.073, 1.446, 6.125], [10.377, 5.223, 7.62], [4.625, 1.343, 8.323], [3.629, 8.592, 5.979], [8.959, 4.896, 9.745], [6.535, 8.962, 5.974], [9.963, 1.967, 6.397], [4.356, 5.309, 8.238], [7.426, 5.577, 17.778], [9.2, 5.596, 5.3], [2.247, 1.923, 11.645], [3.552, 10.332, 10.023], [5.012, 9.894, 10.588], [8.996, 10.064, 8.394], [1.372, 5.433, 5.347], [4.016, 4.548, 5.228], [2.956, 5.472, 7.44], [5.168, 4.098, 7.514], [2.117, 0.875, 7.844], [2.121, 3.13, 14.945], [3.246, 7.139, 5.407], [9.157, 5.873, 8.472], [5.927, 1.515, 13.674], [3.77, 7.606, 23.506], [9.174, 3.915, 17.399], [0.273, 10.42, 23.461], [3.207, 9.583, 16.174], [0.424, 9.372, 19.917], [0.272, 3.8, 21.971], [3.773, 9.052, 21.984], [2.154, 9.552, 17.943], [5.524, 5.215, 21.49], [2.054, 4.692, 19.277], [4.891, 10.081, 17.183], [0.67, 1.416, 18.661], [3.772, 3.8, 21.973], [3.727, 9.261, 19.957], [1.332, 10.459, 15.601], [5.524, 10.465, 21.5], [0.271, 5.166, 23.446], [7.27, 10.42, 23.461], [7.274, 5.167, 23.446], [2.022, 5.214, 21.49], [7.06, 3.992, 19.792], [7.264, 9.266, 19.578], [2.107, 0.344, 19.451], [7.27, 2.362, 23.502], [3.861, 4.015, 19.833], [7.27, 7.607, 23.505], [6.512, 1.263, 18.856], [5.521, 6.462, 23.076], [5.818, 5.732, 19.505], [3.77, 2.36, 23.504], [0.272, 9.054, 21.986], [5.568, 6.344, 16.41], [5.341, 10.126, 19.156], [2.023, 2.685, 21.689], [9.022, 7.939, 21.695], [7.272, 9.053, 21.985], [9.021, 10.466, 21.505], [5.23, 2.758, 18.44], [5.521, 7.939, 21.693], [2.021, 10.466, 21.502], [9.021, 6.461, 23.076], [9.02, 1.218, 23.085], [2.022, 6.462, 23.076], [3.897, 5.057, 15.628], [2.258, 6.285, 16.356], [0.272, 2.362, 23.501], [7.849, 7.788, 18.321], [5.521, 1.215, 23.083], [7.028, 9.613, 14.048], [8.891, 5.002, 19.313], [8.976, 0.667, 15.892], [3.902, 1.307, 19.197], [5.693, 7.396, 18.283], [2.027, 6.509, 18.512], [5.064, 4.871, 17.848], [9.021, 2.687, 21.691], [3.776, 10.418, 23.458], [3.765, 7.596, 16.189], [3.773, 5.166, 23.447], [9.293, 8.113, 14.575], [7.268, 7.791, 16.291], [0.234, 4.145, 19.814], [0.691, 8.125, 18.412], [9.023, 5.214, 21.489], [5.52, 2.686, 21.69], [7.27, 3.801, 21.972], [2.022, 7.94, 21.694], [9.455, 9.1, 17.668], [10.086, 9.581, 15.753], [2.022, 1.217, 23.084], [9.704, 6.734, 18.679], [0.272, 7.606, 23.505], [6.763, 2.943, 16.954], [-0.004, 5.371, 12.566], [6.641, 4.88, 13.231], [7.378, 7.929, 14.342], [7.752, 1.051, 12.435], [9.009, 0.481, 19.232], [2.145, 4.232, 17.266], [1.589, 3.253, 12.272], [6.508, 0.882, 15.848], [4.119, 2.494, 16.71], [7.545, 6.586, 19.969], [4.055, 10.363, 14.557], [7.17, 4.999, 15.43], [5.78, 6.984, 14.437], [1.331, 5.638, 14.742], [7.768, 7.028, 12.807], [9.871, 7.531, 12.389], [3.524, 1.503, 12.496], [0.238, 2.218, 16.427], [0.795, 4.231, 13.657]]}, "run_times": ["melt and quench of 2 cells with the learned potential PET-MAD, 64 runs (164 atoms): 2,000 to 4,723 s each on 4 vCPUs (AMD EPYC, Intel Xeon).", "r²SCAN relaxation, 128 runs (164 atoms): 108 to 701 s each on 16 vCPUs (AMD EPYC, Intel Xeon).", "HSE06 single point, 4 runs (164 atoms): 412 to 460 s each on 16 vCPUs (AMD EPYC)."]}